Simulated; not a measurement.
{"formula": "La8GeBi3Te4", "space_group": "R-3m", "property": "orbital make-up of the electronic states", "method": {"name": "r²SCAN+rVV10, with Löwdin's projections of the states", "program": "our DFT code", "known_error": "In our tests on 61 crystals, our DFT code and VASP agreed within 0.05 eV on a centre and 1 point on a share nine times in ten, but another choice of orbitals often changes a share by 10 to 60% of itself, and typically moves a centre by 0.1 eV, or by 0.3 for an early metal's d and 0.7 for a metal's p."}, "notes": ["Our DFT code projects the states on free atoms' orbitals, made orthogonal by Löwdin's method, and our own script averages over energy, so counts and shares are approximate.", "A shell's centre is the mean energy of the middle 80% of its filled states, over all its element's atoms, and its marks are the means around their 10% and 90% points. Its count includes its share of the bonds, so a formally empty shell has one too.", "Energies are from the Fermi level, and states are counted down to −12 eV, or −17 for La 5d, Ge 4s, Ge 4p, Bi 6s, Bi 6p, Te 5s and Te 5p. A shell may have gaps between its marks, so its centre is a mean and needn't be a level. Weight in a distant band can pull a mark far out, and the centre too.", "Densities of states are of both spins, and are converged to about 5%, except beside narrow peaks and in dips. Those at the Fermi level are averaged over about 0.1 eV, so beside a steep edge they take in its tail.", "The rest of the states lies in shells that aren't named, such as most elements' outer s, or in no orbital, as between the atoms. Most metals' empty p shells aren't projected on, so their neighbours' counts and shares take in part of that weight.", "The d shell of La is wide enough to take in part of the neighbours' states, so its weight in the filled states and at the Fermi level can be too high.", "The f shell of La is empty in the free atom, so its count is mixed in from other states, and its weight in the filled states and at the Fermi level depends much on the projection.", "These states are calculated without spin–orbit coupling, which would split Bi 6p and Te 5p."], "structure": {"cell": {"a": 9.215, "c": 22.506}, "sites": [["La", "6c", 0, 0, 0.2509], ["La", "18h", 0.1598, 0.8402, 0.0792], ["Ge", "3a", 0, 0, 0], ["Bi", "9e", 0.5, 0, 0], ["Te", "3b", 0, 0, 0.5], ["Te", "9d", 0.5, 0, 0.5]], "relaxed_in": "r²SCAN+rVV10", "starting_structure": "a calculated one from the Alexandria database"}, "values": {"filled_shells": {"La 5d": {"electrons_per_atom": 2.0, "centre_eV": null, "lower_mark_eV": null, "upper_mark_eV": -0.6}, "La 4f": {"electrons_per_atom": 0.2, "centre_eV": -1.92, "lower_mark_eV": -4.2, "upper_mark_eV": -0.2}, "Ge 4s": {"electrons_per_atom": 1.4, "centre_eV": -7.73, "lower_mark_eV": -7.8, "upper_mark_eV": -7.5}, "Ge 4p": {"electrons_per_atom": 3.1, "centre_eV": -1.47, "lower_mark_eV": -2.2, "upper_mark_eV": -1.2}, "Bi 6s": {"electrons_per_atom": 1.5, "centre_eV": -10.82, "lower_mark_eV": -10.9, "upper_mark_eV": -10.7}, "Bi 6p": {"electrons_per_atom": 3.7, "centre_eV": -2.27, "lower_mark_eV": -3.2, "upper_mark_eV": -1.7}, "Te 5s": {"electrons_per_atom": 1.6, "centre_eV": -12.01, "lower_mark_eV": -12.2, "upper_mark_eV": -11.6}, "Te 5p": {"electrons_per_atom": 4.4, "centre_eV": -3.77, "lower_mark_eV": -4.4, "upper_mark_eV": -2.7}}, "states_at_the_fermi_level_per_eV_per_atom": 0.44, "mean_states_per_eV_per_atom_in_ranges_from_the_fermi_level": {"−1.5 to 0 eV": 0.3, "−0.3 to 0 eV": 0.34, "0 to 0.3 eV": 0.46, "0 to 1.5 eV": 1.39}, "shares_at_the_fermi_level_percent": {"La 5d": 74, "La 4f": 12, "Bi 6p": 4, "Te 5p": 4, "Ge 4p": 2, "the rest": 5}, "states_at_the_fermi_level_per_eV_per_atom_of_its_element": {"La 5d": 0.64, "La 4f": 0.11, "Ge 4s": 0.002, "Ge 4p": 0.11, "Bi 6s": 0.002, "Bi 6p": 0.094, "Te 5s": 0.003, "Te 5p": 0.064}}, "ground_state": {"method": "r²SCAN+rVV10", "program": "our DFT code", "energy_above_hull_meV_per_atom": 12, "magnetic_order": "none"}, "notes_on_the_results": {"notes": ["Part of La 5d lies far down, among the s bands, which pull its lower mark down to −7.8 eV, and can pull its centre too, which comes out at −2.67 eV, so neither is given as a value.", "Within 1.5 eV of the Fermi level the density of states, per eV and atom and averaged over about 0.1 eV, is highest (8.88) at the upper end of that range. Within 1.5 eV of the Fermi level it is lowest (0.039) at −0.95 eV."]}, "run_times": {"this_property": ["Our DFT code, r²SCAN+rVV10 single point with density of states (16 atoms, 5×5×5 k-mesh, 9×9×9 k-mesh for the density of states): 76 s on 16 vCPUs (AMD EPYC)."]}}